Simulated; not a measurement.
{"formula": "BaRuIn2Ga", "space_group": "P4/mmm", "property": "plasma frequency and Fermi velocity", "method": {"name": "r²SCAN", "program": "The DFT code and BoltzTraP2 26.3.1", "known_error": "In our tests on 28 metals, its plasma frequencies missed the measured ones by 13% in the median and were mostly too high, most of all in the magnets Fe and FeSn, at 1.7 and 2.6 times the measured."}, "notes": ["BoltzTraP2 interpolated the bands from 990 irreducible k-points. The sums over the Fermi surface are at 300 K, without spin–orbit coupling. The plasma frequency is Drude's, unscreened. All electrons are taken to have one mean free path λ, which isn't calculated. Correlations that make electrons heavier are left out."], "values": {"plasma_frequency_eV": 2.76, "rms_fermi_velocity_1e5_m_per_s": 3.25, "resistivity_times_mean_free_path_1e-16_ohm_m2": 23.4, "lowest_plasma_frequency_eV": 2.5, "highest_plasma_frequency_eV": 3.21, "resistivity_times_mean_free_path_along_best_axis_1e-16_ohm_m2": 18.3, "resistivity_times_mean_free_path_along_worst_axis_1e-16_ohm_m2": 27.3}, "structure": {"cell": {"a": 5.172, "c": 4.876}, "sites": [["Ba", "1a", 0, 0, 0], ["Ru", "1d", 0.5, 0.5, 0.5], ["In", "2e", 0, 0.5, 0.5], ["Ga", "1c", 0.5, 0.5, 0]], "relaxed_in": "r²SCAN", "starting_structure": "a calculated one from the Alexandria database"}, "ground_state": {"method": "r²SCAN", "program": "dft", "energy_above_hull_meV_per_atom": 105, "magnetic_order": "none"}, "notes_on_the_results": {"notes": ["The plasma frequency is 2.50 eV in the ab plane and 3.21 along c, with a root mean square of 2.76. On their own k-mesh, these sums have 0.72 states per eV and atom at the Fermi level.", "The resistivity times λ is 27.3 × 10⁻¹⁶ Ω m² in the ab plane and 18.3 along c, with a harmonic mean of 23.4."]}, "run_times": {"this_property": ["r²SCAN single point with band energies, 5 runs (5 atoms, 320 k-points): from 10 s (bands at 164 k-points) to 21 s (bands at 320 k-points) on 4 vCPUs (Intel Xeon), summing to 81 s.", "r²SCAN single point with band energies, 2 runs (5 atoms, 320 k-points): 9 s (bands at 384 k-points) and 18 s (bands at 990 k-points) on 16 vCPUs (Intel Xeon).", "BoltzTraP2, band interpolation and Boltzmann transport, 4 runs (5 atoms, 3 bands): from 3 s (70 irreducible k-points) to 8 s (990 irreducible k-points) on 4 vCPUs (AMD EPYC), summing to 20 s.", "Together these used 14 vCPU-minutes."]}}